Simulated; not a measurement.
{"formula": "TiFeCo6", "space_group": "P4/mmm", "property": "optical response and colour of a metal", "method": {"name": "r²SCAN", "program": "dft", "known_error": "In our tests on 21 metals, its reflectance near 633 nm missed the measured one by 4 percentage points in the median, but by 19 to 28 in copper, TiN and AuAl₂, and in an earlier test by 38 in VN."}, "notes": ["The spectrum is that of independent particles, without local fields or spin–orbit coupling. The free electrons' damping isn't calculated, but taken as 0.1 eV. The transitions between bands are smeared by 0.1 eV, and their lifetimes, which would smooth peaks and dips, are left out.", "A reflectance is a flat surface's at normal incidence, and the colour is that of its mirror reflection in daylight. They and ε are means over polarisations. The film is free-standing and has that mean ε, and the sunlight is AM1.5G. The sphere is far smaller than the wavelength, and a value for a range is a mean over photon energy.", "These are the figures of the magnetic order that is given, and can change much with that order. The plasma energy and colour can be far off if the moments are false.", "The lowest plasmon is taken as the first energy at which ε₁ rises through zero with an ε₂ under 2, or under 5 if that zero is sharp. The strongest peak of energy loss can lie far higher. Over 8 eV ε₁ often grazes zero, so the plasmon can be many eV wide, and another zero could have counted. Its energy hasn't been tested against measurement.", "The remaining notes are on the crystal's structure and ground state.", "r²SCAN puts the magnetic metals Cr, Fe and Co too low in energy beside many of their compounds, so one that has been made can seem unstable, most of all where that element is among its competing phases.", "r²SCAN can give a metal moments that are too large, or that the real one lacks, and can choose the wrong order."], "values": {"unscreened_plasma_energy_of_free_electrons_eV": 4.45, "least_unscreened_plasma_energy_over_polarisations_eV": 4.29, "polarisation_of_plasmon_and_onset": "none, as they are those of the mean ε", "lowest_plasmon_eV": 12.31, "interband_onset_eV": null, "reflectance_percent": {"450 nm": 59, "550 nm": 64, "633 nm": 63, "650 nm": 63}, "permittivity_at_633_nm": {"ε1": -3.6, "ε2": 33}, "interband_ε2": {"0.5 eV": 40, "0.75 eV": 69, "1 eV": 78, "1.25 eV": 37, "1.5 eV": 30, "2 eV": 32, "3 eV": 18, "5 eV": 5.7}, "plasmonic_quality_−ε1/ε2_at_633_nm": 0.11, "colour_CIELAB": {"L*": 83, "a*": -1, "b*": 3, "C*": 4}, "sunlight_absorbed_by_an_opaque_piece_percent": 35, "daylight_through_a_10_nm_film_percent": 15, "width_of_hyperbolic_range_eV": 0.0, "absorption_of_a_small_sphere_in_water_um2_per_um3": {"400 to 700 nm": 11, "700 to 1350 nm": 3.7}, "mean_interband_ε2_from_800_to_2500_nm": 53}, "structure": {"cell": {"a": 5.051, "c": 3.571}, "sites": [["Ti", "1a", 0, 0, 0], ["Fe", "1c", 0.5, 0.5, 0], ["Co", "2f", 0, 0.5, 0], ["Co", "4k", 0.2553, 0.2553, 0.5]], "relaxed_in": "r²SCAN", "starting_structure": "a calculated one from the Alexandria database"}, "ground_state": {"method": "r²SCAN", "program": "dft", "energy_above_hull_meV_per_atom": 85, "magnetic_order": "ferrimagnetic"}, "notes_on_the_results": {"notes": ["The free electrons' plasma energy is 4.45 eV (4.3 across c and 4.8 along c). The mean ε₁ first rises through zero at 0.54 eV, but with an ε₂ of 56 that is too damped to count as a plasmon. The lowest zero that is sharp, or has little loss, is the plasmon at 12.31 eV.", "Up to 8 eV, the mean ε₂ of the transitions between bands has a local peak of 79 at 0.9 eV. It is already over 1 at 0.3 eV, the lowest energy that is looked at, so no onset is given. A clear window, in which it stays under 1 just above the plasmon, is looked for only where the plasmon lies under 5 eV.", "At 633 nm, depending on the polarisation, it reflects 61% across c and 67% along c, a contrast of 6 points.", "The absorption of a small sphere of it in water has no strong, clear peak between 0.5 and 5 eV, but rises to 83 μm² per μm³ by 5 eV. The sphere's plasmon needs ε₁ near −3.5 and a small ε₂.", "From 1.46 eV to 1.62 eV, ε₁ is negative for one polarisation and positive for another. But to count as hyperbolic it has to be larger in size than ε₂ in both, and no such range is 0.05 eV wide. Within that stretch it comes nearest at 1.49 eV, where ε is −2.6 + 31i across c and 2.2 + 29i along c."]}, "run_times": {"this_property": ["r²SCAN single point with independent-particle optics (8 atoms, 900 k-points, 225-point k-mesh for the optics, 144 bands, k·p interpolation between the k-points, spin-polarised): 2.5 min on 4 vCPUs (AMD EPYC)."]}}